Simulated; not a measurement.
{"material": "amorphous Al₁O₁.₀₉N₀.₂₇ on SiGe", "family": "amorphous insulators on silicon, germanium and other cubic channels", "design": {"channel": "SiGe", "host": "Al", "guest": null, "share": 0.2, "nitrogen": 0.2}, "what": "one periodic stack of amorphous Al₁O₁.₀₉N₀.₂₇ and SiGe(001), with two interfaces", "formula": "Al64Ge44N20O82Si44", "method": "A stack is periodic, with two abrupt interfaces on SiGe(001), and has no native oxide, interlayer, hydrogen or fixed charge. The insulator has just enough extra anions to take the electrons of the faces' cut bonds. The channel is an unstrained, ordered cell of eight atoms, and not a random alloy. The insulator was melted and quenched between the faces by the learned potential PET-MAD, with every mass set to 25 u, under restraints that keep the channel whole, its back bonds free of anions, the anions apart and the film unpolarised. Then r²SCAN relaxed it for up to about eight steps at one k-point, with the channel's inner planes held, and lined up the two sides by the potentials at their atoms. The insulator's edges are medians over 6 cells of the glass alone, which PET-MAD quenched and r²SCAN relaxed. They are from PBE0 with 1/ε∞ of exact exchange, in one snapshot of PET-MAD's zero-point and 300 K vibrations. The channel's edges are HSE06's at r²SCAN's lattice, with the valence edge raised as spin–orbit coupling raises r²SCAN's. The code is our DFT code, but for the channel's lattice and spin–orbit shift and the glass's ε∞, which are VASP's.", "check_against_measurements": {"summary": "This method failed its check, against internal photoemission from one group on 12 channels and photoemission from seven groups on silicon. Between channels, a change in the insulator's conduction edge over the channel's valence edge was 0.68 eV off (root mean square), where 0.5 was allowed and predicting no change gives 0.70. A change of insulator was 0.69 eV off for electrons, against 0.64, and 0.87 for holes, against 0.92. Without silica, both were about twice as far off as predicting no change. Against internal photoemission, the conduction edges of insulators other than silica lay 0.5 eV too low on silicon, on average, and 0.5 eV too high on germanium. Barriers for holes were 0.7 eV too high on average, and Al₂O₃'s and HfO₂'s on silicon 0.9 to 2.3 eV too high. Nine of the alloy channels weren't compared, SiGe among them. The channel's gap, which the barrier for electrons subtracts, is unchecked, as are the density, the permittivity and the bonds.", "properties": {}}, "caveats": ["The potential feels no long-range field, and it sets where the ions near the interface end up, and so the interface's dipole. Melting eight pairs again in r²SCAN moved their mean barriers by up to 0.7 eV, and the standard errors leave that out.", "A stack has a gap if r²SCAN gives it over 0.3 eV at its one k-point. The others are averaged in, and the mean is unsound if they are the majority.", "By our own rule, a cell is partly crystallised if its cations' strongest Bragg peak is over half a perfect crystal's. Glassy ones have 0.15 to 0.4 of it, and some lie between.", "The hybrid's gaps of these glasses can miss those of real films by about 2 eV either way. Silica's is 9.9 eV against a measured 8.9 (Afanas'ev and Stesmans, 2000)."], "this_stack": {"electron_barrier_ev": 1.961, "hole_barrier_ev": 3.081, "r2scan_gap_at_one_k_point_ev": 0.35}, "mean_of_all_stacks": {"electron_barrier_ev": 2.068, "hole_barrier_ev": 2.974, "percent_with_a_gap": 70.0}, "partly_crystallised": false, "strongest_bragg_peak_of_the_cations": 0.146, "mean_atom_of_the_channel_faces": {"bonds_to_insulator_anions": 1.938, "bonds_to_insulator_cations": 0.25, "bonds_along_the_face": 0.0, "share_with_under_four_bonds": 0.062}, "largest_force_left_ev_angstrom": 0.052, "quench_ps": 14.4, "structure_from_learned_potential": {"lattice_angstrom": [[11.106, 0.0, 0.0], [0.0, 11.106, 0.0], [0.0, 0.0, 30.896]], "sites_fractional": [["Si", 0.0334, 0.0391, 0.4564], ["Ge", 0.2392, 0.254, 0.4441], ["Si", 0.9924, 0.5226, 0.4553], ["Ge", 0.2086, 0.7304, 0.4548], ["Si", 0.5006, 0.0275, 0.4486], ["Ge", 0.7246, 0.2466, 0.4496], ["Si", 0.5087, 0.516, 0.4515], ["Ge", 0.7271, 0.7395, 0.46], ["Si", 0.1051, 0.3883, 0.4058], ["Ge", 0.3785, 0.1345, 0.3999], ["Si", 0.1078, 0.8766, 0.4082], ["Ge", 0.3687, 0.6305, 0.4084], ["Si", 0.6139, 0.3836, 0.4034], ["Ge", 0.8757, 0.1222, 0.4096], ["Si", 0.6125, 0.8752, 0.4092], ["Ge", 0.8645, 0.6322, 0.4069], ["Si", 0.9978, 0.2498, 0.3613], ["Ge", 0.2439, 0.9966, 0.3613], ["Si", 0.9964, 0.7495, 0.3611], ["Ge", 0.2442, 0.5021, 0.3614], ["Si", 0.5051, 0.2537, 0.3575], ["Ge", 0.7438, 0.9969, 0.3631], ["Si", 0.4979, 0.7507, 0.3617], ["Ge", 0.7478, 0.502, 0.36], ["Si", 0.1223, 0.125, 0.3145], ["Ge", 0.3778, 0.375, 0.3145], ["Si", 0.1223, 0.625, 0.3145], ["Ge", 0.3778, 0.875, 0.3145], ["Si", 0.6223, 0.125, 0.3145], ["Ge", 0.8778, 0.375, 0.3145], ["Si", 0.6223, 0.625, 0.3145], ["Ge", 0.8778, 0.875, 0.3145], ["Si", 0.0027, 0.0, 0.2696], ["Ge", 0.2472, 0.25, 0.2696], ["Si", 0.0027, 0.5, 0.2696], ["Ge", 0.2472, 0.75, 0.2696], ["Si", 0.5027, 0.0, 0.2696], ["Ge", 0.7472, 0.25, 0.2696], ["Si", 0.5027, 0.5, 0.2696], ["Ge", 0.7472, 0.75, 0.2696], ["Si", 0.1223, 0.375, 0.2247], ["Ge", 0.3778, 0.125, 0.2247], ["Si", 0.1223, 0.875, 0.2247], ["Ge", 0.3778, 0.625, 0.2247], ["Si", 0.6223, 0.375, 0.2247], ["Ge", 0.8778, 0.125, 0.2247], ["Si", 0.6223, 0.875, 0.2247], ["Ge", 0.8778, 0.625, 0.2247], ["Si", 0.0027, 0.25, 0.1797], ["Ge", 0.2472, 0.0, 0.1797], ["Si", 0.0027, 0.75, 0.1797], ["Ge", 0.2472, 0.5, 0.1797], ["Si", 0.5027, 0.25, 0.1797], ["Ge", 0.7472, 0.0, 0.1797], ["Si", 0.5027, 0.75, 0.1797], ["Ge", 0.7472, 0.5, 0.1797], ["Si", 0.1223, 0.125, 0.1348], ["Ge", 0.3778, 0.375, 0.1348], ["Si", 0.1223, 0.625, 0.1348], ["Ge", 0.3778, 0.875, 0.1348], ["Si", 0.6223, 0.125, 0.1348], ["Ge", 0.8778, 0.375, 0.1348], ["Si", 0.6223, 0.625, 0.1348], ["Ge", 0.8778, 0.875, 0.1348], ["Si", 0.0107, 0.9968, 0.0875], ["Ge", 0.256, 0.2394, 0.0877], ["Si", 0.0022, 0.4984, 0.0903], ["Ge", 0.2552, 0.7458, 0.089], ["Si", 0.5012, 0.999, 0.0915], ["Ge", 0.7568, 0.2438, 0.0899], ["Si", 0.5094, 0.4975, 0.0892], ["Ge", 0.7523, 0.7418, 0.0891], ["Si", 0.1231, 0.3702, 0.0483], ["Ge", 0.3894, 0.1112, 0.0407], ["Si", 0.1356, 0.8703, 0.0423], ["Ge", 0.4028, 0.6338, 0.0433], ["Si", 0.6299, 0.3659, 0.0461], ["Ge", 0.8909, 0.128, 0.0428], ["Si", 0.6156, 0.8665, 0.0504], ["Ge", 0.8846, 0.6202, 0.0411], ["Si", 0.0063, 0.2619, 0.9972], ["Ge", 0.292, 0.9563, 0.9928], ["Si", 0.0305, 0.7314, 0.9994], ["Ge", 0.2438, 0.5163, 0.0111], ["Si", 0.517, 0.2443, 0.9993], ["Ge", 0.7513, 0.9845, 0.0104], ["Si", 0.5183, 0.7659, 0.9928], ["Ge", 0.7615, 0.4733, 0.9963], ["N", 0.1066, 0.7563, 0.6733], ["O", 0.1762, 0.7276, 0.8077], ["O", 0.8409, 0.3923, 0.5915], ["O", 0.842, 0.9644, 0.7556], ["N", 0.3305, 0.8342, 0.7391], ["O", 0.5313, 0.2659, 0.7424], ["Al", 0.6424, 0.5784, 0.7125], ["Al", 0.5452, 0.3433, 0.6909], ["Al", 0.7055, 0.6548, 0.9161], ["Al", 0.0367, 0.6381, 0.62], ["O", 0.3264, 0.8964, 0.5726], ["O", 0.0405, 0.8454, 0.8534], ["N", 0.5103, 0.0545, 0.8899], ["Al", 0.363, 0.3658, 0.5289], ["Al", 0.5438, 0.9736, 0.8374], ["N", 0.7749, 0.2205, 0.7925], ["Al", 0.4491, 0.5002, 0.7754], ["O", 0.4964, 0.0266, 0.7012], ["Al", 0.9313, 0.4852, 0.7731], ["Al", 0.3915, 0.231, 0.7722], ["Al", 0.3433, 0.0826, 0.683], ["Al", 0.0181, 0.8692, 0.6413], ["Al", 0.5859, 0.6452, 0.5351], ["O", 0.0118, 0.5285, 0.92], ["Al", 0.6612, 0.1034, 0.9196], ["O", 0.1035, 0.6107, 0.4687], ["N", 0.7393, 0.4898, 0.9345], ["Al", 0.9905, 0.7274, 0.8941], ["O", 0.0959, 0.9577, 0.771], ["O", 0.5894, 0.8179, 0.8435], ["O", 0.4897, 0.5589, 0.7244], ["O", 0.7665, 0.1478, 0.7061], ["O", 0.3023, 0.2257, 0.9064], ["Al", 0.3581, 0.5545, 0.6875], ["O", 0.4514, 0.9743, 0.7915], ["Al", 0.6971, 0.5522, 0.8109], ["Al", 0.4894, 0.7012, 0.8537], ["N", 0.2565, 0.9951, 0.9373], ["O", 0.4836, 0.6148, 0.5825], ["Al", 0.8489, 0.4169, 0.6708], ["O", 0.7045, 0.9892, 0.8341], ["N", 0.3324, 0.3832, 0.791], ["Al", 0.137, 0.1815, 0.5304], ["O", 0.8859, 0.3923, 0.7302], ["Al", 0.7908, 0.7703, 0.5736], ["O", 0.8258, 0.4605, 0.8146], ["Al", 0.9971, 0.6723, 0.7057], ["O", 0.6023, 0.6975, 0.9576], ["O", 0.6588, 0.6649, 0.6638], ["O", 0.7223, 0.0287, 0.6418], ["O", 0.1391, 0.6296, 0.9862], ["O", 0.5953, 0.1318, 0.4701], ["Al", 0.8572, 0.2388, 0.7398], ["Al", 0.1786, 0.1288, 0.9211], ["Al", 0.2182, 0.3587, 0.661], ["N", 0.258, 0.2663, 0.5012], ["O", 0.157, 0.3605, 0.7177], ["O", 0.0031, 0.1613, 0.7368], ["O", 0.4151, 0.3365, 0.9827], ["O", 0.7938, 0.1725, 0.8917], ["Al", 0.4879, 0.9053, 0.7411], ["Al", 0.349, 0.3602, 0.9331], ["O", 0.2411, 0.5169, 0.6482], ["O", 0.2795, 0.4623, 0.5649], ["O", 0.9513, 0.9987, 0.9292], ["O", 0.5913, 0.4456, 0.7904], ["O", 0.2275, 0.1954, 0.6705], ["N", 0.4467, 0.3931, 0.887], ["O", 0.6605, 0.3296, 0.8571], ["O", 0.0926, 0.1173, 0.8739], ["O", 0.8145, 0.9282, 0.5581], ["Al", 0.4414, 0.2097, 0.8755], ["Al", 0.3182, 0.5976, 0.6032], ["O", 0.1992, 0.4799, 0.8734], ["O", 0.1849, 0.686, 0.5921], ["Al", 0.538, 0.7128, 0.6263], ["O", 0.9894, 0.7673, 0.9508], ["O", 0.4493, 0.451, 0.4928], ["O", 0.8416, 0.7796, 0.8057], ["O", 0.0149, 0.5461, 0.5723], ["Al", 0.9607, 0.0055, 0.5601], ["O", 0.0991, 0.3538, 0.6221], ["O", 0.6113, 0.6048, 0.4739], ["Al", 0.5111, 0.189, 0.6027], ["O", 0.6402, 0.823, 0.6003], ["O", 0.404, 0.1008, 0.6261], ["Al", 0.6007, 0.2011, 0.524], ["Al", 0.8643, 0.5036, 0.5506], ["O", 0.484, 0.2049, 0.8193], ["Al", 0.8628, 0.1103, 0.6542], ["O", 0.8515, 0.8617, 0.0018], ["Al", 0.6874, 0.9738, 0.5903], ["O", 0.0682, 0.433, 0.7987], ["Al", 0.8045, 0.0584, 0.7997], ["N", 0.814, 0.7738, 0.8994], ["O", 0.0899, 0.2149, 0.9584], ["Al", 0.009, 0.731, 0.8085], ["Al", 0.8959, 0.4255, 0.925], ["O", 0.9137, 0.4765, 0.4951], ["N", 0.2481, 0.7906, 0.5056], ["O", 0.2623, 0.5744, 0.7381], ["O", 0.1622, 0.7108, 0.9001], ["Al", 0.0447, 0.4738, 0.8561], ["N", 0.9065, 0.7627, 0.6159], ["O", 0.2621, 0.9554, 0.6591], ["O", 0.4222, 0.9897, 0.4895], ["Al", 0.2706, 0.8041, 0.6803], ["Al", 0.2972, 0.6987, 0.7737], ["N", 0.4248, 0.867, 0.9714], ["N", 0.2869, 0.121, 0.7468], ["O", 0.3793, 0.8051, 0.8782], ["O", 0.7198, 0.6276, 0.7593], ["Al", 0.605, 0.4445, 0.8903], ["O", 0.1363, 0.1276, 0.4369], ["O", 0.0747, 0.9095, 0.5869], ["O", 0.2388, 0.9551, 0.8333], ["O", 0.6813, 0.4345, 0.6888], ["Al", 0.7724, 0.8032, 0.7527], ["Al", 0.6157, 0.2872, 0.7977], ["Al", 0.3933, 0.8613, 0.5201], ["O", 0.8982, 0.2683, 0.6575], ["Al", 0.1966, 0.4418, 0.7636], ["O", 0.7204, 0.2873, 0.505], ["Al", 0.0801, 0.9947, 0.8319], ["O", 0.9228, 0.1199, 0.5983], ["O", 0.9696, 0.9943, 0.6746], ["O", 0.6264, 0.8418, 0.7404], ["O", 0.9837, 0.6207, 0.8486], ["O", 0.6012, 0.2022, 0.9591], ["O", 0.9392, 0.3541, 0.8757], ["N", 0.9274, 0.5639, 0.6659], ["Al", 0.9357, 0.097, 0.8882], ["Al", 0.6313, 0.0971, 0.6828], ["Al", 0.4001, 0.9334, 0.9163], ["O", 0.5809, 0.2291, 0.6526], ["Al", 0.9573, 0.2833, 0.6004], ["O", 0.9297, 0.05, 0.8323], ["Al", 0.8163, 0.6916, 0.658], ["O", 0.4841, 0.2786, 0.5553], ["Al", 0.3386, 0.4648, 0.8461], ["Al", 0.2186, 0.8054, 0.8587], ["O", 0.7184, 0.9834, 0.9514], ["Al", 0.7501, 0.8344, 0.8489], ["Al", 0.9829, 0.999, 0.7331], ["Al", 0.2747, 0.9683, 0.7759], ["O", 0.2618, 0.4776, 0.9536], ["O", 0.9941, 0.6303, 0.7603], ["Al", 0.862, 0.8805, 0.9445], ["O", 0.3977, 0.3918, 0.6777], ["O", 0.6093, 0.0977, 0.5682], ["N", 0.3968, 0.6129, 0.8156], ["N", 0.6252, 0.597, 0.8655], ["Al", 0.2803, 0.0203, 0.604], ["N", 0.3875, 0.6975, 0.6541], ["O", 0.5252, 0.7821, 0.5201], ["N", 0.7476, 0.6281, 0.5503], ["O", 0.8622, 0.7671, 0.7067], ["Al", 0.1632, 0.5728, 0.9254], ["Al", 0.1219, 0.4264, 0.5711], ["O", 0.8988, 0.3543, 0.9767], ["Al", 0.8116, 0.2979, 0.8461], ["O", 0.0428, 0.3024, 0.548], ["Al", 0.1547, 0.2008, 0.722], ["Al", 0.1885, 0.8147, 0.5597], ["N", 0.028, 0.0569, 0.5099], ["O", 0.2004, 0.1227, 0.576]]}, "structure_after_r2scan": {"lattice_angstrom": [[11.106, 0.0, 0.0], [0.0, 11.106, 0.0], [0.0, 0.0, 30.896]], "sites_fractional": [["Si", 0.0318, 0.0387, 0.4556], ["Ge", 0.2371, 0.2512, 0.4446], ["Si", 0.99, 0.5247, 0.4562], ["Ge", 0.2096, 0.7306, 0.4542], ["Si", 0.5044, 0.0254, 0.4487], ["Ge", 0.7257, 0.2486, 0.4498], ["Si", 0.5116, 0.5161, 0.4516], ["Ge", 0.729, 0.7453, 0.4645], ["Si", 0.1045, 0.389, 0.4055], ["Ge", 0.3785, 0.1312, 0.3995], ["Si", 0.1086, 0.8752, 0.4077], ["Ge", 0.3701, 0.6304, 0.4088], ["Si", 0.6155, 0.3842, 0.4033], ["Ge", 0.8734, 0.1232, 0.4092], ["Si", 0.6166, 0.8725, 0.408], ["Ge", 0.8586, 0.6378, 0.4064], ["Si", 0.9977, 0.25, 0.3617], ["Ge", 0.2426, 0.995, 0.3613], ["Si", 0.9966, 0.7484, 0.3611], ["Ge", 0.2448, 0.502, 0.3618], ["Si", 0.505, 0.2536, 0.358], ["Ge", 0.7432, 0.997, 0.3624], ["Si", 0.4978, 0.751, 0.3617], ["Ge", 0.7494, 0.5018, 0.3599], ["Si", 0.1223, 0.125, 0.3145], ["Ge", 0.3778, 0.375, 0.3145], ["Si", 0.1223, 0.625, 0.3145], ["Ge", 0.3778, 0.875, 0.3145], ["Si", 0.6223, 0.125, 0.3145], ["Ge", 0.8778, 0.375, 0.3145], ["Si", 0.6223, 0.625, 0.3145], ["Ge", 0.8778, 0.875, 0.3145], ["Si", 0.0027, 0.0, 0.2696], ["Ge", 0.2472, 0.25, 0.2696], ["Si", 0.0027, 0.5, 0.2696], ["Ge", 0.2472, 0.75, 0.2696], ["Si", 0.5027, 0.0, 0.2696], ["Ge", 0.7472, 0.25, 0.2696], ["Si", 0.5027, 0.5, 0.2696], ["Ge", 0.7472, 0.75, 0.2696], ["Si", 0.1223, 0.375, 0.2247], ["Ge", 0.3778, 0.125, 0.2247], ["Si", 0.1223, 0.875, 0.2247], ["Ge", 0.3778, 0.625, 0.2247], ["Si", 0.6223, 0.375, 0.2247], ["Ge", 0.8778, 0.125, 0.2247], ["Si", 0.6223, 0.875, 0.2247], ["Ge", 0.8778, 0.625, 0.2247], ["Si", 0.0027, 0.25, 0.1797], ["Ge", 0.2472, 0.0, 0.1797], ["Si", 0.0027, 0.75, 0.1797], ["Ge", 0.2472, 0.5, 0.1797], ["Si", 0.5027, 0.25, 0.1797], ["Ge", 0.7472, 0.0, 0.1797], ["Si", 0.5027, 0.75, 0.1797], ["Ge", 0.7472, 0.5, 0.1797], ["Si", 0.1223, 0.125, 0.1348], ["Ge", 0.3778, 0.375, 0.1348], ["Si", 0.1223, 0.625, 0.1348], ["Ge", 0.3778, 0.875, 0.1348], ["Si", 0.6223, 0.125, 0.1348], ["Ge", 0.8778, 0.375, 0.1348], ["Si", 0.6223, 0.625, 0.1348], ["Ge", 0.8778, 0.875, 0.1348], ["Si", 0.0101, 0.9968, 0.0873], ["Ge", 0.2569, 0.2392, 0.0878], ["Si", 0.0016, 0.498, 0.0899], ["Ge", 0.2554, 0.7453, 0.0886], ["Si", 0.501, 0.9983, 0.0913], ["Ge", 0.7571, 0.2445, 0.0898], ["Si", 0.5088, 0.4977, 0.089], ["Ge", 0.7535, 0.7415, 0.0891], ["Si", 0.1239, 0.3695, 0.0476], ["Ge", 0.3884, 0.1104, 0.0397], ["Si", 0.1353, 0.87, 0.0415], ["Ge", 0.4023, 0.6324, 0.0417], ["Si", 0.6289, 0.365, 0.0456], ["Ge", 0.8899, 0.1283, 0.0418], ["Si", 0.6162, 0.8658, 0.0503], ["Ge", 0.884, 0.6199, 0.0398], ["Si", 0.0067, 0.263, 0.9969], ["Ge", 0.2912, 0.9549, 0.9921], ["Si", 0.0303, 0.7304, 0.9988], ["Ge", 0.2425, 0.5158, 0.0102], ["Si", 0.5171, 0.2445, 0.9986], ["Ge", 0.7509, 0.9833, 0.01], ["Si", 0.5188, 0.7673, 0.9928], ["Ge", 0.7619, 0.471, 0.9956], ["N", 0.1072, 0.7547, 0.6717], ["O", 0.1768, 0.7262, 0.8069], ["O", 0.8468, 0.3952, 0.5979], ["O", 0.8427, 0.963, 0.7544], ["N", 0.3305, 0.8331, 0.7383], ["O", 0.5297, 0.2662, 0.7406], ["Al", 0.6449, 0.5738, 0.7106], ["Al", 0.5447, 0.3425, 0.6889], ["Al", 0.7046, 0.6548, 0.9154], ["Al", 0.0397, 0.6385, 0.62], ["O", 0.3267, 0.8973, 0.5719], ["O", 0.0397, 0.8453, 0.8521], ["N", 0.5108, 0.0542, 0.8889], ["Al", 0.3619, 0.3647, 0.5282], ["Al", 0.5452, 0.9741, 0.8361], ["N", 0.7748, 0.2213, 0.7899], ["Al", 0.4498, 0.498, 0.7736], ["O", 0.4948, 0.0256, 0.7001], ["Al", 0.9308, 0.4834, 0.7709], ["Al", 0.3909, 0.23, 0.771], ["Al", 0.3434, 0.0822, 0.6824], ["Al", 0.0181, 0.8683, 0.6404], ["Al", 0.5869, 0.6415, 0.536], ["O", 0.0126, 0.5248, 0.9192], ["Al", 0.6612, 0.1031, 0.9189], ["O", 0.1009, 0.6138, 0.4678], ["N", 0.7395, 0.4894, 0.9339], ["Al", 0.9901, 0.7293, 0.8931], ["O", 0.0962, 0.9559, 0.7696], ["O", 0.5895, 0.8182, 0.8427], ["O", 0.4913, 0.5527, 0.7221], ["O", 0.7645, 0.1444, 0.7045], ["O", 0.3017, 0.2256, 0.9046], ["Al", 0.3582, 0.5541, 0.6861], ["O", 0.4517, 0.9737, 0.7906], ["Al", 0.6972, 0.5514, 0.8094], ["Al", 0.4901, 0.7008, 0.8521], ["N", 0.2562, 0.9953, 0.9366], ["O", 0.4839, 0.6113, 0.5823], ["Al", 0.8497, 0.4164, 0.6635], ["O", 0.7056, 0.9886, 0.8321], ["N", 0.3323, 0.3826, 0.7897], ["Al", 0.1334, 0.1804, 0.5307], ["O", 0.8849, 0.394, 0.7277], ["Al", 0.7906, 0.7679, 0.5729], ["O", 0.8266, 0.4603, 0.8131], ["Al", 0.9982, 0.6712, 0.7047], ["O", 0.604, 0.6991, 0.9577], ["O", 0.6605, 0.6638, 0.663], ["O", 0.7207, 0.026, 0.6402], ["O", 0.1384, 0.6291, 0.9854], ["O", 0.5963, 0.1332, 0.4689], ["Al", 0.857, 0.241, 0.7358], ["Al", 0.1784, 0.1289, 0.9202], ["Al", 0.2222, 0.3578, 0.6604], ["N", 0.255, 0.264, 0.5014], ["O", 0.1583, 0.3598, 0.7167], ["O", 0.0026, 0.1602, 0.7358], ["O", 0.4131, 0.3334, 0.9814], ["O", 0.7926, 0.171, 0.8905], ["Al", 0.4877, 0.9042, 0.7403], ["Al", 0.3482, 0.3597, 0.9318], ["O", 0.2406, 0.5171, 0.647], ["O", 0.279, 0.4608, 0.5641], ["O", 0.9486, 0.9976, 0.9276], ["O", 0.5914, 0.4445, 0.7892], ["O", 0.2292, 0.1946, 0.6698], ["N", 0.4469, 0.3921, 0.8858], ["O", 0.6619, 0.3299, 0.8555], ["O", 0.0922, 0.1155, 0.8731], ["O", 0.8131, 0.9262, 0.5567], ["Al", 0.4421, 0.2095, 0.8742], ["Al", 0.319, 0.5979, 0.6024], ["O", 0.1997, 0.4806, 0.872], ["O", 0.1866, 0.6862, 0.5905], ["Al", 0.5392, 0.7106, 0.626], ["O", 0.9874, 0.7656, 0.9503], ["O", 0.4472, 0.4474, 0.4911], ["O", 0.8418, 0.7781, 0.8043], ["O", 0.016, 0.5446, 0.5727], ["Al", 0.9594, 0.0031, 0.5591], ["O", 0.1025, 0.3503, 0.6219], ["O", 0.6141, 0.6018, 0.4752], ["Al", 0.5098, 0.1875, 0.6015], ["O", 0.6383, 0.8215, 0.5991], ["O", 0.4031, 0.0994, 0.6248], ["Al", 0.6002, 0.2001, 0.5232], ["Al", 0.8646, 0.5032, 0.5533], ["O", 0.4843, 0.2052, 0.818], ["Al", 0.8611, 0.106, 0.6537], ["O", 0.8512, 0.8615, 0.0009], ["Al", 0.6862, 0.9715, 0.5887], ["O", 0.0678, 0.433, 0.7974], ["Al", 0.8049, 0.0594, 0.7977], ["N", 0.8134, 0.7739, 0.8983], ["O", 0.0895, 0.215, 0.9579], ["Al", 0.0087, 0.7294, 0.8074], ["Al", 0.8952, 0.4235, 0.9237], ["O", 0.9124, 0.4796, 0.4965], ["N", 0.2483, 0.7932, 0.5047], ["O", 0.2637, 0.5736, 0.7369], ["O", 0.1613, 0.7115, 0.8996], ["Al", 0.0443, 0.4735, 0.8549], ["N", 0.907, 0.7634, 0.6147], ["O", 0.2625, 0.9547, 0.6585], ["O", 0.4277, 0.9896, 0.4901], ["Al", 0.2709, 0.8026, 0.6792], ["Al", 0.2975, 0.6978, 0.7727], ["N", 0.4239, 0.8663, 0.9707], ["N", 0.2858, 0.1199, 0.746], ["O", 0.379, 0.8038, 0.8772], ["O", 0.7183, 0.6264, 0.7577], ["Al", 0.6053, 0.4433, 0.8889], ["O", 0.1332, 0.1279, 0.4358], ["O", 0.0749, 0.9088, 0.5857], ["O", 0.2382, 0.9542, 0.8322], ["O", 0.6811, 0.4317, 0.6855], ["Al", 0.7729, 0.8028, 0.7512], ["Al", 0.616, 0.2862, 0.7958], ["Al", 0.3945, 0.8601, 0.5199], ["O", 0.9031, 0.2619, 0.6586], ["Al", 0.1964, 0.4415, 0.7624], ["O", 0.7213, 0.2867, 0.5056], ["Al", 0.0798, 0.9945, 0.8305], ["O", 0.9214, 0.1173, 0.5975], ["O", 0.9699, 0.9928, 0.6737], ["O", 0.6269, 0.8436, 0.7398], ["O", 0.9841, 0.621, 0.8482], ["O", 0.6013, 0.203, 0.9582], ["O", 0.939, 0.3528, 0.8741], ["N", 0.9298, 0.5645, 0.6646], ["Al", 0.9345, 0.0965, 0.8867], ["Al", 0.6298, 0.0944, 0.6812], ["Al", 0.3998, 0.9331, 0.9156], ["O", 0.58, 0.2267, 0.6511], ["Al", 0.9631, 0.2775, 0.602], ["O", 0.9302, 0.0522, 0.8305], ["Al", 0.8182, 0.6908, 0.6568], ["O", 0.4831, 0.2772, 0.5541], ["Al", 0.3392, 0.464, 0.8446], ["Al", 0.218, 0.8048, 0.8578], ["O", 0.7168, 0.9829, 0.9512], ["Al", 0.7504, 0.8337, 0.8472], ["Al", 0.9828, 0.9982, 0.7321], ["Al", 0.2742, 0.9676, 0.7748], ["O", 0.263, 0.479, 0.9524], ["O", 0.9942, 0.6296, 0.7594], ["Al", 0.8598, 0.88, 0.9436], ["O", 0.3961, 0.3896, 0.6754], ["O", 0.6085, 0.0966, 0.567], ["N", 0.3983, 0.612, 0.8138], ["N", 0.6254, 0.5963, 0.8645], ["Al", 0.2782, 0.0197, 0.6037], ["N", 0.3884, 0.6969, 0.6532], ["O", 0.5241, 0.777, 0.5196], ["N", 0.7454, 0.6217, 0.5538], ["O", 0.8632, 0.7662, 0.7057], ["Al", 0.1625, 0.5725, 0.9244], ["Al", 0.1222, 0.425, 0.5713], ["O", 0.8985, 0.3538, 0.976], ["Al", 0.8123, 0.2988, 0.8434], ["O", 0.0391, 0.302, 0.5484], ["Al", 0.1539, 0.2002, 0.7209], ["Al", 0.189, 0.8156, 0.5588], ["N", 0.0268, 0.0568, 0.5091], ["O", 0.1953, 0.122, 0.5765]]}, "definitions": "The barrier for holes is the channel's valence edge less the insulator's, and that for electrons is the insulator's conduction edge less the channel's. By our own rule, the glass's valence edge passes over one filled level for every 20 anions, which in oxides usually puts it 0.2 to 0.7 eV under the highest, and with nitrogen can put it further. Its conduction edge passes over up to as many empty levels that are spread over fewer than ten atoms.", "run_times": ["r²SCAN and HSE06 on the channel's crystal in our DFT code (8 atoms): 40 s on 16 vCPUs (AMD EPYC).", "melt, quench and vibrations of the glass with PET-MAD, 6 runs (130 atoms): 1,934 to 3,005 s each on 4 vCPUs (AMD EPYC).", "r²SCAN relaxation of the glass in our DFT code, 6 runs (130 atoms): 76 to 394 s each on 16 vCPUs (AMD EPYC, Intel Xeon).", "levels of the glass in our DFT code, once with HSE06 and twice with dielectric-dependent PBE0, 6 runs (130 atoms): 138 to 437 s each on 16 vCPUs (AMD EPYC, Intel Xeon).", "melt and quench of the insulator on the channel with PET-MAD, 10 runs (254 atoms): 890 to 4,679 s each on 16 vCPUs (AMD EPYC, Intel Xeon).", "r²SCAN relaxation of the stack in our DFT code, 10 runs (254 atoms): 188 to 488 s each on 16 vCPUs (Intel Xeon)."]}